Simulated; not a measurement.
{"formula": "Gd2NF3", "space_group": "Ibam", "property": "electric field gradients and quadrupole couplings", "method": {"name": "r²SCAN", "program": "dft", "known_error": "In our tests on 74 crystals, none a known magnet or with a U, 83 quadrupole couplings lay typically 10% from the measured ones, but small ones can be far off, and in four salts with nearly degenerate d orbitals Fe's Mössbauer splittings were mostly 1.6 to 3 times too large."}, "notes": ["The gradients are for atoms at rest. Vzz is the tensor's principal value of largest size. A coupling is the size of eQVzz/h, for the isotope's tabulated quadrupole moment Q (Stone, IAEA, INDC(NDS)-0833, 2021). A site's number counts its element's sites in the structure's order.", "Spin–orbit coupling is left out, which can move the gradients at and beside Gd. In our tests it moved some heavy elements' by next to nothing, and Bi's in Bi₂Se₃ by over half.", "The gradient at Gd is less sure than the known error says: in our tests on three metals, Gd's was 0.4 to 1.6 times the measured one.", "The gradients are those of the magnetic state, whose order, uneven filling of the orbitals or slight distortion can give a site a gradient or an asymmetry that the structure's symmetry forbids. Where it makes a site's atoms differ, the largest is given. An NQR line leaves out the hyperfine field of that order, which would split it.", "The remaining notes are on the crystal's structure and ground state.", "The gap of a halide in r²SCAN is typically 25 to 35% too narrow, by our tests.", "r²SCAN can choose the wrong magnetic order, or give one to a crystal that really has none."], "structure": {"cell": {"a": 5.804, "b": 10.983, "c": 5.824}, "sites": [["Gd", "8j", 0.2259, 0.1003, 0], ["N", "4a", 0, 0, 0.25], ["F", "4b", 0.5, 0, 0.25], ["F", "8j", 0.0851, 0.2884, 0]], "relaxed_in": "r²SCAN", "starting_structure": "a calculated one, made by putting other elements into a structure from the Materials Project or the Crystallography Open Database and relaxing it with the learned potential PET-OMat"}, "values": {"sites": {"Gd": {"Vzz_1e21_V_per_m2": -19.2, "asymmetry": 0.16, "isotope": "155Gd", "quadrupole_coupling_size_MHz": 590, "highest_NQR_line_MHz": 296}, "N": {"Vzz_1e21_V_per_m2": -1.57, "asymmetry": 0.78, "Vzz_axis": "along c", "isotope": "14N", "quadrupole_coupling_size_MHz": 0.777, "highest_NQR_line_MHz": 0.735}, "F1": {"Vzz_1e21_V_per_m2": -2.45, "asymmetry": 0.28}, "F2": {"Vzz_1e21_V_per_m2": 1.97, "asymmetry": 0.18}}}, "ground_state": {"method": "r²SCAN", "program": "dft", "energy_above_hull_meV_per_atom": 70, "magnetic_order": "antiferromagnetic"}, "notes_on_the_results": {"notes": ["By Löwdin's projections, N's p orbital along the axis of Vzz holds 1.42 electrons, and the two across it 1.40 each on average. These counts move charge from anions to cations, so they compare only between sites with like neighbours, and to about 0.03 electron. In our tests an imbalance of under 0.2 electron followed the gradient poorly.", "The remaining notes are on the crystal's structure and ground state.", "The crystal lies 70 meV per atom above another structure of this formula, one built by analogy with a form of La₂NF₃, in space group C2/m."]}, "run_times": {"this_property": ["r²SCAN single point with electric field gradients (12 atoms, 200 k-points, spin-polarised): 71 s on 4 vCPUs (AMD EPYC).", "r²SCAN single point (12 atoms, 200 k-points, spin-polarised): 75 s on 4 vCPUs (AMD EPYC).", "Together these used 9.7 vCPU-minutes."]}}